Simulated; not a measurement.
{"formula": "Sr2NiIrO6", "space_group": "P1", "property": "electric field gradients and quadrupole couplings", "method": {"name": "r²SCAN+U (U = 2.4 eV on Ni)", "program": "our DFT code", "known_error": "These runs use our DFT code's usual PAW data, as the ground state did."}, "notes": ["The gradients are for atoms at rest. Vzz is the tensor's principal value of largest size. A coupling is the size of eQVzz/h, for the isotope's tabulated quadrupole moment Q (Stone, IAEA, INDC(NDS)-0833, 2021). A site's number counts its element's sites in the structure's order.", "Spin–orbit coupling is left out, which can move the gradients at and beside Ir. In our tests it moved some heavy elements' by next to nothing, and Bi's in Bi₂Se₃ by over half.", "The gradients are those of the magnetic state, whose order, uneven filling of the orbitals or slight distortion can give a site a gradient or an asymmetry that the structure's symmetry forbids. Where it makes a site's atoms differ, the largest is given. An NQR line leaves out the hyperfine field of that order, which would split it.", "The gradient at Ir depends on how its open d shell is filled, which spin–orbit coupling, left out here, can change. In our tests on four salts of Fe with nearly degenerate d orbitals, the splittings were mostly 1.6 to 3 times too large.", "The remaining notes are on the crystal's structure and ground state.", "The crystal's structure is within 0.1 Å of space group C2/m.", "With spin–orbit coupling a gap in r²SCAN+U is usually too narrow, so it needn't be nearer the real one than the gap without.", "The magnetic orders were compared without spin–orbit coupling, which is strong on Ir, and can change which is lowest.", "r²SCAN+U can choose the wrong magnetic order, or give one to a crystal that really has none."], "caution": "The crystal's structure or ground state is in some doubt; see the notes after the results.", "values": {"sites": {"Sr1": {"Vzz_1e21_V_per_m2": -2.6, "asymmetry": 0.61, "isotope": "87Sr", "quadrupole_coupling_size_MHz": 19.2, "highest_NQR_line_MHz": 3.09}, "Sr2": {"Vzz_1e21_V_per_m2": -2.97, "asymmetry": 0.66, "isotope": "87Sr", "quadrupole_coupling_size_MHz": 21.9, "highest_NQR_line_MHz": 3.52}, "Ni": {"Vzz_1e21_V_per_m2": -0.55, "asymmetry": 0.43, "isotope": "61Ni", "quadrupole_coupling_size_MHz": 2.15, "highest_NQR_line_MHz": 1.11}, "Ir": {"Vzz_1e21_V_per_m2": 1.49, "asymmetry": 0.54, "Vzz_axis": "at 45° to its shortest bond (to O)", "isotope": "191Ir", "quadrupole_coupling_size_MHz": 29.4, "highest_NQR_line_MHz": 15.4}, "O1": {"Vzz_1e21_V_per_m2": 9.56, "asymmetry": 0.13, "isotope": "17O", "quadrupole_coupling_size_MHz": 5.92, "highest_NQR_line_MHz": 1.77}, "O2": {"Vzz_1e21_V_per_m2": 9.5, "asymmetry": 0.07, "isotope": "17O", "quadrupole_coupling_size_MHz": 5.88, "highest_NQR_line_MHz": 1.76}, "O3": {"Vzz_1e21_V_per_m2": 9.72, "asymmetry": 0.03, "isotope": "17O", "quadrupole_coupling_size_MHz": 6.02, "highest_NQR_line_MHz": 1.81}, "O4": {"Vzz_1e21_V_per_m2": 9.5, "asymmetry": 0.13, "isotope": "17O", "quadrupole_coupling_size_MHz": 5.88, "highest_NQR_line_MHz": 1.76}, "O5": {"Vzz_1e21_V_per_m2": 9.55, "asymmetry": 0.02, "isotope": "17O", "quadrupole_coupling_size_MHz": 5.91, "highest_NQR_line_MHz": 1.77}, "O6": {"Vzz_1e21_V_per_m2": 9.75, "asymmetry": 0.03, "isotope": "17O", "quadrupole_coupling_size_MHz": 6.04, "highest_NQR_line_MHz": 1.81}}}, "structure": {"cell": {"a": 5.537, "b": 5.543, "c": 5.554, "alpha": 60.86, "beta": 60.31, "gamma": 60.15}, "sites": [["Sr", "1a", 0, 0, 0], ["Sr", "1a", 0.4992, 0.506, 0.4954], ["Ni", "1a", 0.7492, 0.7511, 0.7495], ["Ir", "1a", 0.2497, 0.2521, 0.2484], ["O", "1a", 0.0096, 0.4417, 0.5451], ["O", "1a", 0.0411, 0.9766, 0.4595], ["O", "1a", 0.464, 0.5241, 0.0306], ["O", "1a", 0.4888, 0.0704, 0.9456], ["O", "1a", 0.5244, 0.9859, 0.4587], ["O", "1a", 0.9676, 0.5239, 0.0448]], "relaxed_in": "r²SCAN+U (U = 2.4 eV on Ni)", "starting_structure": "a calculated one from the Materials Project"}, "ground_state": {"method": "r²SCAN+U", "program": "our DFT code", "energy_above_hull_meV_per_atom": 0, "magnetic_order": "antiferromagnetic"}, "notes_on_the_results": {"notes": ["By Löwdin's projections in our DFT code, Ir's d orbitals hold 6.57 electrons, and dxy + dx²−y² − (dxz + dyz)/2 − dz² is −0.01, with z along the axis of Vzz. These counts move charge from anions to cations, so they compare only between sites with like neighbours, and to about 0.03 electron. A positive imbalance makes Vzz more positive, but uneven p orbitals, which aren't counted, often outweigh it.", "The gradient at Ir is less sure than the known error says.", "The gradient at Ni is less sure than the known error says. In our repeats of gradients over 0.3 × 10²¹ V/m² that passed our other checks, our DFT code's and VASP's sizes differed by over a quarter at 17 of 48 sites of Ni, against 4% of the sites of most other elements.", "The remaining notes are on the crystal's structure and ground state.", "The crystal's relaxation began in space group I4/m with 10 atoms in the primitive cell, and didn't keep that symmetry.", "The crystal has moments on Ir, which has no U, and in our tests on such compounds the gap in r²SCAN+U was typically a third of HSE06's."]}, "run_times": {"this_property": ["Our DFT code, r²SCAN+U single point with electric field gradients (20 atoms, 256 k-points, spin-polarised): 2.5 min on 16 vCPUs (Intel Xeon).", "Our DFT code, r²SCAN+U single point (20 atoms, 256 k-points, spin-polarised): 4.0 min on 16 vCPUs (AMD EPYC).", "Together these used 1.8 vCPU-hours."]}}